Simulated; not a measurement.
{"formula": "Sr3Sn2MoO9", "space_group": "C2/m", "property": "phonon spectrum", "method": {"name": "harmonic phonons by finite displacements in r²SCAN+U", "program": "Our DFT code for the forces and phonopy 4.13 for the interpolation, with our own scripts for the force constants and sums", "known_error": "In our tests of r²SCAN, 11 of 136 crystals with a measured structure had an imaginary mode, and in 7 crystals whose lowest mode was at 20i to 73i cm⁻¹, VASP's lay within 9 cm⁻¹ of it."}, "notes": ["The force constants are from frozen waves at 6 distinct wavevectors, on a superlattice that is at least 11 Å across.", "The LO–TO splitting is from Born charges and ε∞ found by perturbation theory in our DFT code with PBEsol+U, on the crystal as relaxed in PBEsol+U, with a U of 4.38 eV on Mo, so the longitudinal modes and the highest frequency are less sure than the rest.", "The zone's boundary is listed only where a wave doubles the cell.", "The dispersion's lines are in the reciprocal axes of the conventional cell, and run from Γ up to the wave that doubles the primitive cell. A point with * is interpolated, which is least sure for the lowest branches, and can make a real mode imaginary. At ζ = 0 the longitudinal modes have their shift for that direction.", "A negative frequency is an imaginary one.", "Wavevectors q are in the reciprocal axes of the conventional cell.", "The values leave out spin–orbit coupling.", "The remaining notes are on the crystal's structure and ground state.", "The gap in r²SCAN+U may be too narrow, but a U on Mo or W can also open a gap in a crystal that is really a metal.", "r²SCAN+U can choose the wrong magnetic order, or give one to a crystal that really has none.", "With a U, an order of the d orbitals can distort a crystal far more than it really does."], "caution": "Some of these results are doubtful; see the notes after them.", "structure": {"cell": {"a": 9.942, "b": 5.701, "c": 7.032, "beta": 90.5}, "sites": [["Sr", "2a", 0, 0, 0], ["Sr", "4i", 0.3337, 0, 0.6717], ["Sn", "4i", 0.3367, 0, 0.1692], ["Mo", "2c", 0, 0, 0.5], ["O", "2b", 0, 0.5, 0], ["O", "4e", 0.25, 0.25, 0], ["O", "4i", 0.1865, 0, 0.361], ["O", "8j", 0.0637, 0.2464, 0.6798]], "relaxed_in": "r²SCAN+U (U = 2.7 eV on Mo)", "starting_structure": "a calculated one from the Alexandria database"}, "values": {"has_imaginary_modes": true, "most_imaginary_frequency_cm-1": -140, "most_imaginary_at": "q = (0, 0, 1/2)", "highest_frequency_cm-1": 841, "optical_frequencies_at_gamma_cm-1": [-81, -47, 17, 32, 52, 81, 85, 91, 97, 99, 104, 112, 118, 129, 157, 193, 218, 222, 239, 251, 254, 259, 267, 273, 279, 281, 294, 306, 339, 343, 346, 394, 406, 547, 556, 639, 646, 658, 658, 675, 820, 831], "frequencies_at_zone_boundary_cm-1": {"q = (0, 0, 1/2)": [-140, -136, -111, 68, 70, 75, 79, 97, 101, 109, 116, 118, 118, 125, 144, 146, 157, 164, 165, 171, 212, 245, 247, 256, 260, 274, 279, 293, 299, 312, 316, 344, 353, 376, 408, 412, 581, 591, 600, 606, 669, 685, 795, 803, 836], "q = (1, 0, 0)": [-123, 74, 75, 81, 82, 86, 89, 95, 106, 107, 116, 117, 141, 154, 154, 161, 174, 186, 193, 211, 224, 235, 236, 239, 242, 258, 267, 270, 309, 310, 312, 345, 357, 389, 412, 412, 571, 584, 604, 657, 665, 668, 776, 810, 825], "q = (1/2, 1/2, 0)": [-107, 71, 79, 79, 86, 90, 97, 102, 105, 117, 125, 130, 144, 150, 158, 160, 173, 191, 192, 222, 222, 224, 237, 248, 255, 270, 271, 285, 300, 312, 323, 352, 359, 379, 396, 412, 585, 593, 596, 658, 660, 685, 786, 805, 820], "q = (1/2, 1/2, 1/2)": [-47, 74, 75, 84, 85, 87, 94, 102, 102, 112, 115, 126, 136, 146, 150, 157, 172, 196, 207, 224, 229, 241, 244, 252, 261, 263, 269, 273, 275, 309, 333, 339, 343, 379, 398, 420, 550, 596, 645, 655, 664, 668, 772, 814, 814], "q = (1, 0, 1/2)": [-47, 18, 75, 79, 81, 82, 93, 96, 99, 108, 118, 127, 132, 134, 153, 160, 174, 186, 211, 217, 228, 230, 231, 234, 241, 254, 268, 282, 285, 322, 324, 324, 346, 396, 414, 420, 557, 583, 639, 656, 662, 686, 747, 793, 841]}, "dispersion_cm-1": {"(ζ, 0, 0)": {"ζ = 0": [-81, -42, 0, 0, 0, 17, 32, 52, 85, 91, 91, 97, 104, 108, 112, 118, 155, 157, 193, 218, 223, 239, 254, 255, 267, 273, 277, 279, 287, 306, 339, 342, 343, 376, 396, 406, 556, 568, 639, 646, 658, 659, 758, 823, 831], "ζ = 1/2*": [-105, 41, 52, 56, 71, 82, 83, 91, 91, 100, 102, 111, 117, 125, 133, 139, 144, 184, 194, 215, 219, 233, 242, 245, 251, 269, 271, 273, 291, 314, 339, 343, 351, 380, 403, 410, 564, 588, 614, 627, 663, 680, 766, 818, 828], "ζ = 1": [-123, 74, 75, 81, 82, 86, 89, 95, 106, 107, 116, 117, 141, 154, 154, 161, 174, 186, 193, 211, 224, 235, 236, 239, 242, 258, 267, 270, 309, 310, 312, 345, 357, 389, 412, 412, 571, 584, 604, 657, 665, 668, 776, 810, 825]}, "(0, ζ, 0)": {"ζ = 0": [-80, -47, 0, 0, 0, 17, 34, 52, 81, 85, 97, 99, 101, 112, 118, 129, 142, 157, 194, 218, 222, 251, 254, 259, 267, 273, 276, 281, 294, 306, 339, 341, 346, 376, 394, 406, 547, 567, 639, 646, 658, 675, 771, 820, 831], "ζ = 1/2*": [-47, -25, 71, 79, 82, 89, 95, 99, 105, 112, 119, 127, 131, 147, 159, 181, 183, 196, 199, 206, 209, 227, 237, 255, 255, 266, 273, 289, 307, 323, 324, 333, 350, 392, 392, 410, 569, 599, 627, 648, 660, 670, 789, 810, 817], "ζ = 1": [-123, 74, 75, 81, 82, 86, 89, 95, 106, 107, 116, 117, 141, 154, 154, 161, 174, 186, 193, 211, 224, 235, 236, 239, 242, 258, 267, 270, 309, 310, 312, 345, 357, 389, 412, 412, 571, 584, 604, 657, 665, 668, 776, 810, 825]}, "(0, 0, ζ)": {"ζ = 0": [-81, -44, 0, 0, 0, 17, 32, 52, 82, 85, 91, 97, 104, 104, 112, 127, 154, 157, 193, 218, 225, 239, 254, 257, 267, 273, 274, 279, 294, 306, 339, 343, 346, 385, 398, 406, 548, 556, 639, 646, 658, 674, 772, 820, 831], "ζ = 1/4*": [-121, -111, -89, 45, 46, 78, 79, 83, 94, 96, 105, 106, 110, 119, 121, 132, 140, 162, 185, 218, 220, 239, 245, 251, 257, 266, 287, 293, 302, 306, 322, 344, 354, 379, 400, 412, 562, 565, 624, 629, 665, 681, 781, 814, 834], "ζ = 1/2": [-140, -136, -111, 68, 70, 75, 79, 97, 101, 109, 116, 118, 118, 125, 144, 146, 157, 164, 165, 171, 212, 245, 247, 256, 260, 274, 279, 293, 299, 312, 316, 344, 353, 376, 408, 412, 581, 591, 600, 606, 669, 685, 795, 803, 836]}}, "density_of_states": {"bin_width_cm-1": 50, "percent_of_modes": [1, 14, 15, 9, 10, 12, 8, 5, 3, 0, 0, 4, 4, 5, 0, 3, 4], "percent_imaginary": 3.1}, "mean_frequency_cm-1": null, "zero_point_energy_meV_per_atom": null, "vibrational_entropy_J_per_K_mol_atoms": null, "isochoric_heat_capacity_J_per_K_mol_atoms": null}, "ground_state": {"method": "r²SCAN+U", "program": "our DFT code", "energy_above_hull_meV_per_atom": 42, "magnetic_order": "antiferromagnetic"}, "notes_on_the_results": {"notes": ["There are imaginary modes at 6 of the 6 wavevectors that were calculated. The lowest calculated mode is 140i cm⁻¹ at q = (0, 0, 1/2). It has 99% of its kinetic energy on O. O moves furthest. So the crystal would distort at 0 K, unless zero-point motion prevents it. Heat can make such a structure stable, which harmonic phonons can't show.", "The optical frequencies at Γ are without the shift of the longitudinal modes, which takes none above the highest.", "The sums over the modes don't count as values, since they need every mode to be real. With every imaginary mode, which is 3.1% of all, taken as a real one of the same size, the sums over the zone give a mean frequency of 298 cm⁻¹, a zero-point energy of 55.4 meV per atom, and at 298 K an entropy of 25.5 and a heat capacity of 20.3 J/(K·mol of atoms). The lowest gap in the spectrum runs from 421 to 547 cm⁻¹.", "The forces are those of its calculated antiferromagnetic order at 0 K.", "Its d or f orbitals are ordered, and how its modes split depends on which of their states the search found.", "The remaining notes are on the crystal's structure and ground state.", "The crystal's relaxation began in space group P-3m1 with 15 atoms in the primitive cell, and didn't keep that symmetry."]}, "run_times": {"this_property": ["Our DFT code, r²SCAN+U single point, 131 runs (spin-polarised): from 35 s (30 atoms, 64 k-points) to 2.6 min (60 atoms, 32 k-points) on 16 vCPUs (AMD EPYC), summing to 2.8 h.", "Our DFT code, PBEsol+U single point, 2 runs (30 atoms, 24 k-points, spin-polarised): 18 to 19 s each on 4 vCPUs (AMD EPYC).", "Our DFT code, PBEsol+U single point (30 atoms, 108 k-points, spin-polarised): 30 s on 16 vCPUs (AMD EPYC).", "Our DFT code, PBEsol+U search for the lowest filling of the orbitals (30 atoms, 9 k-points, spin-polarised, light settings): 84 s on 4 vCPUs (AMD EPYC).", "Our DFT code, PBEsol+U relaxation (30 atoms, 24 k-points, spin-polarised, 8 steps): 22 s on 16 vCPUs (AMD EPYC).", "Our DFT code, PBEsol+U single point with band energies, 2 runs (30 atoms, 108 k-points, spin-polarised): 35 s (bands at 35 k-points) and 52 s (bands at 75 k-points) on 16 vCPUs (AMD EPYC).", "Our DFT code, PBEsol+U DFPT permittivity and Born charges with their ground state (30 atoms, 45 k-points, further k-points of its own for the field's response, spin-polarised): 2.1 min on 16 vCPUs (AMD EPYC).", "phonopy, phonon spectrum and thermal properties from given force constants (15 atoms): 10 s on 4 vCPUs (Intel Xeon).", "phonopy, phonon density of states from given force constants (15 atoms): 5 s on 4 vCPUs (Intel Xeon).", "phonopy, phonon dispersion from given force constants (15 atoms): 2 s on 4 vCPUs (Intel Xeon).", "Together these used 47 vCPU-hours."]}}